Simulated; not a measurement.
{"series": "Loss of X from CH2X2 as a radical, in the gas", "what_changes": "the ligand X", "about": "These values are gathered from the members' own records, and the series may have further members that aren't given here. A pair of members is compared in the methods that have both. The methods disagree on it if two put it in opposite orders, each by more than any stated margin, and it's otherwise too close to tell if one is within that margin. Signs are counted likewise. A percentage is null where the mean size is within the margin. Agreement between methods doesn't show that they're right.", "quantities": [{"quantity": "the reaction's enthalpy at 298 K, in kJ/mol", "methods_and_checks": ["Single points, in Gaussian bases, on PBE0-D3(BJ) structures, with shared vibrational and spin–orbit terms. CCSD(T) is in a triple-zeta basis, with MP2's correction to quadruple zeta. A member may never have been made. The check that follows covers only the members that are marked as within it. On 36 measured main-group bond enthalpies (nearly all to H, halogens or alkyls, and none of them to Ga or In), ωB97M-V is off by a mean of 10 kJ/mol (3.1%), and passes the marks that were set beforehand."], "members": [{"member": "CH2F2 (X = F)", "note": "It's within the check.", "ωB97M-V": 497.1, "PBE0-D3(BJ)": 485.0, "r²SCAN-D4": 481.0, "ωB97M(2)": 496.0, "CCSD(T)": 494.5}, {"member": "CH2Cl2 (X = Cl)", "note": "It's within the check.", "ωB97M-V": 331.8, "PBE0-D3(BJ)": 325.1, "r²SCAN-D4": 313.9, "ωB97M(2)": 330.6, "CCSD(T)": 323.7}, {"member": "CH2Br2 (X = Br)", "note": "It's within the check.", "ωB97M-V": 264.1, "PBE0-D3(BJ)": 266.3, "r²SCAN-D4": 256.3, "ωB97M(2)": 273.3, "CCSD(T)": 269.3}, {"member": "CH2I2 (X = I)", "note": "It's within the check.", "ωB97M-V": 202.4, "PBE0-D3(BJ)": 206.2, "r²SCAN-D4": 191.7, "ωB97M(2)": 214.5, "CCSD(T)": 211.3}], "agreement": {"margin": 4.0, "all methods": {"on_each_member's_sign": {"agree": 4, "disagree": 0}, "on_each_pair's_order": {"agree": 6, "disagree": 0}}, "PBE0-D3(BJ) against ωB97M-V": {"on_each_member's_sign": {"agree": 4, "disagree": 0}, "on_each_pair's_order": {"agree": 6, "disagree": 0}, "mean_difference": -3.2, "mean_absolute_difference_as_percent_of_the_mean_size": 1.9, "mean_absolute_difference_in_changes_between_members_as_percent_of_their_mean_size": 5.9}, "r²SCAN-D4 against ωB97M-V": {"on_each_member's_sign": {"agree": 4, "disagree": 0}, "on_each_pair's_order": {"agree": 6, "disagree": 0}, "mean_difference": -13.1, "mean_absolute_difference_as_percent_of_the_mean_size": 4.1, "mean_absolute_difference_in_changes_between_members_as_percent_of_their_mean_size": 3.8}, "ωB97M(2) against ωB97M-V": {"on_each_member's_sign": {"agree": 4, "disagree": 0}, "on_each_pair's_order": {"agree": 6, "disagree": 0}, "mean_difference": 4.75, "mean_absolute_difference_as_percent_of_the_mean_size": 1.8, "mean_absolute_difference_in_changes_between_members_as_percent_of_their_mean_size": 5.3}, "CCSD(T) against ωB97M-V": {"on_each_member's_sign": {"agree": 4, "disagree": 0}, "on_each_pair's_order": {"agree": 6, "disagree": 0}, "mean_difference": 0.85, "mean_absolute_difference_as_percent_of_the_mean_size": 1.9, "mean_absolute_difference_in_changes_between_members_as_percent_of_their_mean_size": 6.2}}}, {"quantity": "the length of the bond that breaks, in Å", "methods_and_checks": ["Relaxed in PBE0-D3(BJ), in the DFT code. On 33 measured gas-phase bond lengths, PBE0-D3(BJ) is off by a mean of 0.009 Å (0.5%), and passes the marks that were set beforehand."], "members": [{"member": "CH2F2 (X = F)", "PBE0-D3(BJ)": 1.352}, {"member": "CH2Cl2 (X = Cl)", "PBE0-D3(BJ)": 1.763}, {"member": "CH2Br2 (X = Br)", "PBE0-D3(BJ)": 1.92}, {"member": "CH2I2 (X = I)", "PBE0-D3(BJ)": 2.122}]}]}